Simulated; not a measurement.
{"formula": "CBr3F", "space_group": "Pnma", "property": "refractive index and optical absorption", "method": {"name": "r²SCAN+rVV10 by independent particles, moved to HSE06's gap, without excitons, local fields, phonons or spin–orbit coupling", "program": "dft", "known_error": "In our tests on three crystals of molecules or rare-gas atoms the refractive index was 6 to 9% too high, partly because their relaxed cells are denser than the measured ones."}, "notes": ["Local fields, which are strong in a molecule or a molecular ion, would lower the index most along its bonds, and can halve the birefringence.", "The onsets rest on HSE06's gap, which is too narrow in such crystals, and leave out excitons, which lower a real edge and so take back much of that error, or reverse it. In our two tests, that gap lay 0.3 and 0.4 eV above the measured edge of absorption.", "The remaining notes are on the crystal's structure and ground state.", "In a crystal of molecules, the gap in r²SCAN+rVV10 was typically 35 to 45% narrower than by G₀W₀ in our tests."], "values": {"refractive_index_at_long_wavelengths": 1.77, "electronic_permittivity": 3.14, "refractive_index_at_589_nm": 1.8, "refractive_index_at_589_nm_by_polarisation": {"along a": 1.69, "along b": 1.88, "along c": 1.84}, "birefringence_at_long_wavelengths": 0.17, "birefringence_at_589_nm": 0.188, "abbe_number": 33, "onset_of_direct_absorption_at_1_per_μm_eV": 4.69, "onset_above_band_gap_eV": 0.05, "onset_of_direct_absorption_at_10_per_μm_eV": 5.01, "direct_absorption_at_589_nm_per_μm": 0, "efficiency_of_an_ideal_solar_cell_0.5_μm_thick_by_direct_absorption_percent": 0.0}, "structure": {"cell": {"a": 8.381, "b": 9.61, "c": 6.27}, "sites": [["C", "4c", 0.065, 0.25, 0.1058], ["Br", "4c", 0.2094, 0.25, 0.8631], ["Br", "8d", 0.0946, 0.0831, 0.2756], ["F", "4c", 0.4156, 0.25, 0.4695]], "relaxed_in": "r²SCAN+rVV10", "starting_structure": "a calculated one from the Materials Project"}, "ground_state": {"method": "r²SCAN+rVV10", "program": "dft", "energy_above_hull_meV_per_atom": 198, "magnetic_order": "none"}, "notes_on_the_results": {"notes": ["Every transition is moved up by 1.06 eV, which makes the least direct gap 4.64 eV, as in HSE06. That is also its band gap.", "The transition across r²SCAN+rVV10's least direct gap, at Γ, is forbidden or nearly so: its Kane energy 2|p|²/m is under 0.01 eV. The first transition at that point whose mean Kane energy is 1 eV or more lies 1.60 eV higher.", "Some polarisation reaches 1 per μm at 4.67 eV, and at 4.90 eV all of them do, a spread of 0.22 eV. By axis, it is first reached at 4.90 eV along a, 4.67 eV along b and 4.86 eV along c.", "Up to 12 eV, the mean ε₂, smoothed by 0.1 eV, has 5 peaks, of which the lowest in energy and the most prominent are 2.0 at 5.2 eV, 5.8 at 8.2 eV, 4.4 at 9.9 eV and 5.3 at 11.6 eV."]}, "run_times": {"this_property": ["HSE06 single point with band energies (20 atoms, 12 k-points, bands at 9 k-points): 29 s on 16 vCPUs (Intel Xeon).", "r²SCAN+rVV10 single point with independent-particle optics (20 atoms, 54 k-points, 156 bands, k·p interpolation between the k-points): 1.7 min on 4 vCPUs (Intel Xeon).", "r²SCAN+rVV10 single point with independent-particle optics (20 atoms, 54 k-points, 1 k-point for the optics, 46 empty bands): 17 s on 16 vCPUs (Intel Xeon).", "Together these used 19 vCPU-minutes."]}}